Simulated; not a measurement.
{"formula": "BaInIrO6", "space_group": "P312", "property": "magnetic ordering temperature, exchange couplings and magnons", "method": {"name": "r²SCAN linear response, with a classical Monte Carlo", "program": "The DFT code and UppASD 6.0.2"}, "notes": ["These values belong to the calculated collinear order, which may well not be the real one, and another order would have others.", "The spins are turned slightly, with all the electrons free to relax, and the energy is mapped on E = −Σ J e·e over pairs of unit vectors, so a positive J favours parallel spins.", "The model leaves out anisotropy, which can hold a collinear order against a small gain.", "The Curie–Weiss temperature is much rougher than an ordering temperature, and can have the wrong sign where couplings compete.", "A coupling's neighbours are the number of such pairs that an atom of its first site has, on average.", "The values leave out spin–orbit coupling.", "The remaining notes are on the crystal's structure and ground state.", "Without a U, r²SCAN can turn an insulating oxide or halide with moments into a metal.", "The magnetic orders were compared without spin–orbit coupling, which is strong on Ir, and can change which is lowest.", "r²SCAN can give a metal moments that are too large, or that the real one lacks, and can choose the wrong order."], "caution": "Some of these results are doubtful; see the notes after them.", "structure": {"cell": {"a": 5.464, "c": 5.582}, "sites": [["Ba", "1a", 0, 0, 0], ["In", "1d", "1/3", "2/3", 0.5], ["Ir", "1f", "2/3", "1/3", 0.5], ["O", "6l", 0.4004, 0.0349, 0.6965]], "relaxed_in": "r²SCAN", "starting_structure": "a calculated one from the Alexandria database"}, "values": {"neel_temperature_K": null, "mean_field_temperature_K": null, "curie_weiss_temperature_K": 26, "model_keeps_the_order": false, "magnon_bandwidth_meV": null, "mean_spins_with_what_they_induce_μB": {"Ir": 1.85}, "chief_couplings": [{"pair": "Ir–Ir", "distance_Å": 5.46, "neighbours": 2, "spins": "parallel", "J_meV": 5.1}, {"pair": "Ir–Ir", "distance_Å": 5.46, "neighbours": 4, "spins": "opposed", "J_meV": -3.06}, {"pair": "Ir–Ir", "distance_Å": 5.58, "neighbours": 2, "spins": "opposed", "J_meV": 0.37}, {"pair": "Ir–Ir", "distance_Å": 7.81, "neighbours": 6, "spins": "33% opposed", "J_meV": 2.15}, {"pair": "Ir–Ir", "distance_Å": 7.81, "neighbours": 6, "spins": "33% opposed", "J_meV": 0.1}, {"pair": "Ir–Ir", "distance_Å": 10.93, "neighbours": 4, "spins": "parallel", "J_meV": -0.58}, {"pair": "Ir–Ir", "distance_Å": 10.93, "neighbours": 2, "spins": "parallel", "J_meV": -0.28}, {"pair": "Ir–Ir", "distance_Å": 10.99, "neighbours": 8, "spins": "parallel", "J_meV": -0.12}, {"pair": "Ir–Ir", "distance_Å": 10.99, "neighbours": 4, "spins": "opposed", "J_meV": -0.06}]}, "ground_state": {"method": "r²SCAN", "program": "dft", "energy_above_hull_meV_per_atom": 123, "magnetic_order": "antiferromagnetic"}, "notes_on_the_results": {"notes": ["An oxide or a halide without a gap is often a false metal, whose couplings can be far from the real crystal's.", "In this calculation it is a metal. The moment on O (0.15 μB) counts as induced, and not as a spin. Induced moments are by Hirshfeld's partitioning.", "All of one atom's couplings add up to: Ir +25.6 meV. In such a sum each counts as positive where it favours this order. The model fades them out between 12 and 24 Å, and each sum is of the faded ones, though the chief couplings are given whole. Pairs that the crystal's symmetry relates have different couplings in this order, which no Heisenberg model on a rigid lattice would give. One cause may be that the order strains the cell, so that the pairs' lengths differ from those listed by up to 0.05 Å. The couplings are therefore averaged, and then add up to: Ir +1.79 meV. In the model, parallel spins lie 2.5 meV per spin below this order, with the structure held.", "Cooled in UppASD, the model ends in a spiral or canted state, 6.7 meV per spin below this order. That gain is 88.2% of the cooled state's energy. In that state the Ir–Ir pairs at 7.81 Å that are parallel in this order have a mean cosine of +0.25, and the Ir–Ir pairs at 7.81 Å that are opposed in this order have a mean cosine of +0.25. That is for the averaged couplings. With those that were calculated, a small turn lowers this order's energy.", "In a classical Monte Carlo (UppASD) the cooled state orders at 46 K, against 58 K in mean field. Since that state isn't the collinear order that was calculated, neither of its temperatures is given as a value. Couplings from small turns may not hold so far from the calculated order, so they suggest only that turning some spins would lower it.", "The response is on a k-mesh of 360 points, with a smearing of 0.1 eV.", "A metal's distant couplings converge slowly. In our test on 142 metals of up to 16 atoms, by the force theorem, a k-mesh 1.5 times as fine, with the couplings faded out by 36 Å, changed the mean-field temperature by a median 1%. It changed those stiffnesses and magnon speeds that we would give as values by a median 3%, and one in ten by over 14%, and it reversed the order's stability against small turns in 9 of the metals.", "The remaining notes are on the crystal's structure and ground state.", "The gap with spin–orbit coupling isn't given, since it didn't pass our checks.", "In its magnetic order, a distortion strains the crystal by up to 0.5% and shifts atoms by up to 0.03 Å, which is averaged out in the structure that is given."]}, "run_times": {"this_property": ["r²SCAN single point (18 atoms, 72 k-points, spin-polarised, light settings): 11 s on 16 vCPUs (AMD EPYC).", "r²SCAN single point with exchange couplings (18 atoms, 360 k-points, spin-polarised): 14 min on 16 vCPUs (Intel Xeon).", "UppASD, classical Heisenberg Monte Carlo temperature scan with the model's ground state (2 spins and 392 couplings per cell, supercells of some thousands of spins): 4.0 min on 2 vCPUs (AMD EPYC).", "Together these used 3.9 vCPU-hours."]}}